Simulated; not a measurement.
{"formula": "Tl2PuBr6", "space_group": "P-31m", "property": "orbital make-up of the electronic states", "method": {"name": "r²SCAN+rVV10, with Löwdin's projections of the states", "program": "our DFT code", "known_error": "In our tests on 61 crystals, our DFT code and VASP agreed within 0.05 eV on a centre and 1 point on a share nine times in ten, but another choice of orbitals often changes a share by 10 to 60% of itself, and typically moves a centre by 0.1 eV, or by 0.3 for an early metal's d and 0.7 for a metal's p."}, "notes": ["Our DFT code projects the states on free atoms' orbitals, made orthogonal by Löwdin's method, and our own script averages over energy, so counts and shares are approximate.", "A shell's centre is the mean energy of the middle 80% of its filled states, over all its element's atoms, and its marks are the means around their 10% and 90% points. Its count includes its share of the bonds, so a formally empty shell has one too.", "Energies are from the valence-band top, and states are counted down to −12 eV, or −17 for Tl 6s, Tl 6p, Pu 6d and Br 4p. A shell may have gaps between its marks, so its centre is a mean and needn't be a level. Weight in a distant band can pull a mark far out, and the centre too.", "In reality the 5f states of Pu are much changed by spin–orbit coupling and by correlation, which are left out, so their figures are only a rough guide.", "The shares of the highest filled and the lowest empty state are means over any states that are degenerate with them. Those within 0.3 eV can differ, since a flatter band nearby can outweigh that state.", "The rest of the states lies in shells that aren't named, such as most elements' outer s, or in no orbital, as between the atoms. Most metals' empty p shells aren't projected on, so their neighbours' counts and shares take in part of that weight.", "The d shell of Pu is wide enough to take in part of the neighbours' states, so its weight in the filled states can be too high.", "These states are calculated without spin–orbit coupling, which would split Br 4p and Tl 6p.", "The remaining notes are on the crystal's structure and ground state.", "A partly filled 5f shell has several states in r²SCAN, and a calculation can end in one that is up to 0.1 eV per atom above the lowest, with another gap and another ranking of the magnetic orders.", "r²SCAN puts the filled 5f levels of plutonium too high and the empty ones too low, so the real gap may be much wider than r²SCAN's, as it was by 1.5 to 2 eV in our tests of three dioxides.", "r²SCAN+rVV10 can choose the wrong magnetic order, or give one to a crystal that really has none."], "caution": "The crystal's structure or ground state is in some doubt; see the notes after the results.", "values": {"filled_shells": {"Tl 6s": {"electrons_per_atom": 2.0, "centre_eV": -3.45, "lower_mark_eV": -4.6, "upper_mark_eV": -0.5}, "Tl 6p": {"electrons_per_atom": 0.8, "centre_eV": null, "lower_mark_eV": null, "upper_mark_eV": -1.4}, "Pu 6d": {"electrons_per_atom": 2.3, "centre_eV": null, "lower_mark_eV": null, "upper_mark_eV": -1.4}, "Pu 5f": {"electrons_per_atom": 5.0, "centre_eV": -1.54, "lower_mark_eV": -2.3, "upper_mark_eV": -0.6}, "Br 4p": {"electrons_per_atom": 5.2, "centre_eV": -1.91, "lower_mark_eV": -3.1, "upper_mark_eV": -0.8}}, "shares_within_0.3_eV_of_the_valence_band_top_percent": {"Br 4p": 67, "Tl 6s": 24, "Pu 5f": 6, "Pu 6d": 1, "the rest": 1}, "shares_within_0.3_eV_of_the_conduction_band_bottom_percent": {"Pu 5f": 81, "Br 4p": 17, "the rest": 1}, "shares_of_the_highest_filled_state_percent": {"Br 4p": 69, "Tl 6s": 24, "Pu 5f": 6}, "shares_of_the_lowest_empty_state_percent": {"Pu 5f": 90, "Br 4p": 9, "the rest": 1}}, "structure": {"cell": {"a": 7.903, "c": 6.373}, "sites": [["Tl", "2c", "1/3", "2/3", 0], ["Pu", "1a", 0, 0, 0], ["Br", "6k", 0.2842, 0, 0.2534]], "relaxed_in": "r²SCAN+rVV10", "starting_structure": "a calculated one, made by putting other elements into a structure from the Materials Project or the Crystallography Open Database and relaxing it with the learned potential PET-OMat"}, "ground_state": {"method": "r²SCAN+rVV10", "program": "our DFT code", "energy_above_hull_meV_per_atom": 54, "magnetic_order": "antiferromagnetic", "kind_of_order_is_decided_in_this_method": false}, "notes_on_the_results": {"notes": ["Part of Tl 6p lies far down, among the s bands, which pull its lower mark down to −14.0 eV, and can pull its centre too, which comes out at −3.96 eV, so neither is given as a value.", "Part of Pu 6d lies far down, among the s bands, which pull its lower mark down to −14.2 eV, and can pull its centre too, which comes out at −4.77 eV, so neither is given as a value.", "The remaining notes are on the crystal's structure and ground state.", "The crystal lies 54 meV per atom above another structure of this formula, one from Alexandria in space group P2_1/c.", "The ground state's moments on plutonium are the spins alone, without the orbital moments that spin–orbit coupling brings. The real moments on plutonium, and their order, may be quite different, or they may vanish.", "The magnetic order is undecided, since the lowest states are too close to rank with confidence.", "The gap depends on the order: in r²SCAN+rVV10 and on the same k-points, another state, with a net moment of 4.0 μB per formula unit, has a gap that is 0.12 eV narrower."]}, "run_times": {"this_property": ["Our DFT code, r²SCAN+rVV10 single point with density of states (18 atoms, 60 k-points, 252-point k-mesh for the density of states, spin-polarised): 1.8 min on 16 vCPUs (AMD EPYC)."]}}